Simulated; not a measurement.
{"property": "adsorption energy", "adsorbate": "SiH2(NEt2)2", "adsorbate_name": "bis(diethylamino)silane", "adsorbate_formula": "C8H22N2Si", "surface": "bare rutile SnO₂(110)", "series": ["Adsorption of the disubstituted silanes, SiH2X2, on bare rutile SnO₂(110), changing the group X", "Adsorption of SiH2(NEt2)2 on bare oxides, changing the oxide", "Adsorption of SiH2(NEt2)2 on rutile SnO₂(110), changing how the surface is ended"], "definition": "The energy of the slab with one adsorbate, less those of the relaxed clean slab and the free adsorbate, so that a negative one means binding. It has no zero-point, thermal or spin–orbit term.", "method": "Plane-wave PAW DFT, with a dipole correction and Gaussian smearing of 0.01 eV, extrapolated to none. r²SCAN+rVV10 relaxed the slabs at a cutoff of 570 eV with the Γ point. rev-vdW-DF2, RPBE-D3, HSE06-D3 and ωB97M-V are self-consistent single points on those structures, at 510 eV (570 for ωB97M-V). D3 is the dftd3 library's, with zero damping for RPBE and Becke–Johnson damping for HSE06. The free adsorbate is in a box, at Γ, relaxed from a conformer that the learned potential OrbMol chose. The DFT code's cutoffs are the middle of a smooth edge, and its single points have its search for lower electronic states. The slab's runs have no spin, and that with the adsorbate was tested for a magnetic state.", "slab": "The slab was cut from the bulk crystal, with 4 trilayers, of which the lowest 2 are held. Its back is bare and relaxed. Its pattern was then repeated in a wider cell. Its cell has 128 O and 64 Sn, and one adsorbate on one side, which is 0.58 per nm².", "search": "The learned potential PET-MAD with D3 and another learned potential proposed poses from 240 starts and 48 further moves. DFT took a few steps in 11 trials, and went on to relax 5. The search was for the whole molecule, and didn't look for its reactions, whose products may lie much lower. Starts were put in contact, so a barrier may lie between the gas and a structure here.", "known_errors": "Against 25 measured energies of small molecules on bare MgO, TiO₂ and ZnO, r²SCAN+rVV10 passed our check. It missed them by 0.12 eV on average (20% of their mean), always binding too strongly, and changes between like cases by 0.08 eV (23%). The other methods' errors in the energies were 9% in rev-vdW-DF2, 17% in RPBE-D3, 24% in HSE06-D3 and 19% in ωB97M-V. None of those adsorbates had Si, so this case counts as unchecked. In 76 adsorptions of molecules on silicon and, less often, its oxide and nitride, mostly weak ones, the mean differences from our values corrected to CCSD(T) were 8% (0.05 eV) for r²SCAN+rVV10, 10% for rev-vdW-DF2, 12% for ωB97M-V, 15% for RPBE-D3 and 17% for HSE06-D3. In 70 random cases, two searches that were at least as thorough as this one differed by over 0.05 eV in five (by up to 1.2 eV, or about 50%), and in a sixth only one of them found a minimum with the molecule whole. So a lower structure is missed in a few per cent or more. In 25 cases, 1.3 to 2 times the area moved the energy by 0.02 eV on average (1%), and 0.19 at most. In 27 cases on nine crystalline faces, a slab half as thick again moved it by 0.01 eV on average (1%) and 0.08 at most, but on rutile TiO₂(110) the thickness moved it by up to 0.3 eV (12%).", "notes": ["Binding on this face changes with the number of layers. On the bare slab, split water is bound about 0.1 eV (6%) more weakly than with five or six."], "doubts": ["Some of these results are doubtful; see the notes after them."], "adsorption_energy_eV": {"r²SCAN+rVV10": -1.98, "rev-vdW-DF2": -1.64, "RPBE-D3": -1.49, "HSE06-D3": -2.04, "ωB97M-V": -1.95}, "agreement": "The 5 functionals agree on the sign. They span 0.55 eV, or 28% of r²SCAN+rVV10's value.", "lower_product_from_another_start": {"about": "So in r²SCAN+rVV10 the whole adsorbate is at best metastable. The barrier to this wasn't calculated and may be high, and other products may lie lower.", "mesh": "This state may have a partly filled band, so it and the clean slab also had single points with a Γ-centred 3×3 mesh. Those raise its energy in r²SCAN+rVV10 by 0.72 eV (14% of the first value), and give the values here. A rise from filling a band belongs to this coverage, and would be smaller for a more dilute adsorbate.", "binding": "Its Si is bonded to 1 O of the surface. It has rearranged. Within the adsorbate 1 Si–H bond opened and 1 N–H bond formed.", "energy_from_the_same_zero_eV": {"r²SCAN+rVV10": -4.42, "rev-vdW-DF2": -4.63, "RPBE-D3": -4.22, "HSE06-D3": null, "ωB97M-V": null}, "why_null": {"HSE06-D3": "It was run only on the first mesh, which is too coarse for this state.", "ωB97M-V": "This state may have a partly filled band, which a hybrid with full exchange at long range doesn't suit."}, "the_same_on_the_first_mesh_which_is_too_coarse_eV": {"r²SCAN+rVV10": -5.14, "rev-vdW-DF2": -5.35, "RPBE-D3": -4.94, "HSE06-D3": -5.04, "ωB97M-V": null}}, "log10_of_the_desorption_rate_per_s": {"about": "Only an estimate, which takes the binding energy for the barrier. Its prefactor of 1e16 per second is assumed, and could be off by two or three powers of ten. Each 0.1 eV of error in the energy is about another, and r²SCAN+rVV10 mostly binds too strongly, so the true rate is probably higher, and may lie outside the range. A reaction may come first.", "150 °C": {"r²SCAN+rVV10": -8, "range_over_the_functionals": [-8, -2]}, "300 °C": {"r²SCAN+rVV10": -1, "range_over_the_functionals": [-2, 3]}}, "in_r²SCAN+rVV10": {"geometry": {"about": "A bond here is a distance within 0.4 Å of the sum of two covalent radii, or 0.3 Å with H.", "binding": "1 of its H is bonded to 1 Sn of the surface.", "bonds_to_the_surface": {"adsorbate H (which had bonds to 1 Si) to surface Sn (which had bonds to 5 O)": {"ang": [1.92], "bond_index_ICOBI": [0.29]}}, "height_of_its_lowest_C_over_the_outermost_O_ang": 1.6, "its_most_changed_bonds_free_and_adsorbed_ang": {"Si–H": [[1.489, 1.579], [1.491, 1.463]], "C–H": [[1.097, 1.14], [1.091, 1.102], [1.096, 1.092], [1.097, 1.093]], "Si–N": [[1.711, 1.691], [1.713, 1.71]]}, "largest_move_in_the_slab_but_for_H_ang": {"O": 0.13}, "shortest_distance_to_its_periodic_images_ang": 6.61}, "parts_of_the_energy_eV": {"straining_the_slab": 0.22, "straining_the_adsorbate": 0.58, "joining_the_two_in_those_shapes": -2.78}, "rVV10's_term_within_the_whole_eV": -0.77, "bader_charges_e": {"net_on_the_adsorbate's_atoms": 0.33, "at_its_closest_bonds_before_and_after": {"adsorbate H (which had bonds to 1 Si)": [-0.71, -0.65], "surface Sn (which had bonds to 5 O)": [2.53, 2.49]}}, "dipole_of_the_free_adsorbate_debye": 1.08, "shift_of_the_vacuum_level_on_adsorption_eV": -1.2, "other_relaxed_structures_on_the_first_mesh": [{"binding": "1 of its N is bonded to 1 Sn of the surface.", "closest_bonds": ["adsorbate N (which had bonds to 2 C and 1 Si) to surface Sn (which had bonds to 5 O), 2.49 Å"], "energy_from_the_same_zero_eV": -1.97}], "structure": {"about": "In Å, from the slab's nearest atom, with z along the outward normal.", "cell_ang": [[14.447, 0.0, 0.0], [-6.233, 11.884, 0.0], [0.0, 0.0, 37.0]], "adsorbate": ["Si -0.32 0.49 3.40", "H -0.04 0.03 1.92", "H -1.52 1.32 3.42", "C 0.58 -2.38 5.77", "C 0.22 -2.09 4.32", "N -0.70 -0.96 4.19", "C -2.12 -1.29 4.38", "C -2.82 -1.76 3.10", "H 1.07 -1.51 6.22", "H -0.31 -2.61 6.37", "H 1.26 -3.23 5.84", "H 1.13 -1.89 3.75", "H -0.22 -2.98 3.85", "H -2.18 -2.08 5.13", "H -2.64 -0.42 4.79", "H -2.27 -2.57 2.63", "H -2.93 -0.89 2.44", "H -3.84 -2.11 3.32", "C 3.61 0.70 4.01", "C 2.38 0.75 3.10", "N 1.18 1.26 3.69", "C 1.33 2.61 4.27", "C 0.02 3.28 4.64", "H 3.38 0.11 4.90", "H 3.93 1.69 4.31", "H 4.42 0.20 3.47", "H 2.67 1.42 2.23", "H 2.21 -0.24 2.68", "H 1.97 2.54 5.15", "H 1.84 3.24 3.53", "H -0.61 3.44 3.76", "H -0.54 2.70 5.38", "H 0.24 4.25 5.08"], "nearest_atoms_of_the_slab": ["Sn 0.00 0.00 0.00", "Sn 2.85 1.48 -0.05", "O -1.27 -4.44 1.51", "O 1.29 4.44 1.50", "O -1.52 2.93 1.48", "O 1.54 -2.91 1.49", "O 4.38 -1.46 1.50", "Sn -2.84 -1.50 -0.07", "O 2.03 -0.38 0.09", "O -2.04 0.36 0.13", "O 0.86 1.87 0.12", "O -0.86 -1.88 0.14", "O -3.67 -3.35 0.20", "O -4.37 1.47 1.51", "O -4.84 -1.13 0.21", "O 3.70 3.34 0.21", "O 4.86 1.13 0.21", "Sn 2.98 -2.22 0.29", "O 7.23 -0.01 1.51", "Sn -0.12 3.71 0.30", "Sn -2.68 -5.20 0.33", "Sn 0.14 -3.71 0.32", "Sn -2.97 2.22 0.31", "Sn 5.82 -0.74 0.33", "Sn 2.71 5.20 0.33"]}}, "orbital_levels_from_the_vacuum_eV": {"about": "A thin slab's edges differ from a thick crystal's, and may be those of either face. An empty level within 1.2 eV of the vacuum is left out.", "r²SCAN+rVV10": {"clean_slab_over_the_whole_zone": {"highest_filled": -7.84, "lowest_empty": -6.4}, "free_adsorbate": {"highest_filled": -4.99}, "with_the_adsorbate_on_the_mesh": {"highest_filled": -5.83, "lowest_empty": -5.17, "shares_of_those_on_the_adsorbate": [0.96, 0.02]}}, "HSE06": {"clean_slab_over_the_whole_zone": {"highest_filled": -8.65, "lowest_empty": -6.23}, "free_adsorbate": {"highest_filled": -5.65}, "with_the_adsorbate_on_the_mesh": {"highest_filled": -6.44, "lowest_empty": -5.07, "shares_of_those_on_the_adsorbate": [0.97, 0.01]}}}, "notes_on_the_results": {"doubts": ["In the product from another start the highest filled level lies on the slab, and in HSE06 is 1.9 eV above that of the clean one, when both are counted from the vacuum on the slab's far side. That is close to the clean one's gap on the relaxations' mesh (2.4 eV), given that a transfer of charge also shifts the bands. So electrons have probably gone into the slab's conduction band. That energy may then depend more than usual on the coverage and the functional, and a self-trapped state, which could be lower, wasn't searched for."]}, "runs_below": "They are those on the slab with its adsorbate, and any that ran out of memory. The references' had like inputs, and are left out with their warnings. The first steps were stopped after six on purpose, which the DFT code can call a failure.", "run_times": ["relaxations with a learned potential, and not DFT (225 atoms): 83 s on one shared H100.", "search for poses with the learned potential PET-MAD-S 1.6.0 and D3 (225 atoms): 3,261 s on 16 vCPUs (AMD EPYC).", "r²SCAN+rVV10 first steps from several poses in the DFT code, 4 runs (225 atoms): 213 to 2,274 s each on 8 vCPUs (AMD EPYC, Intel Xeon).", "r²SCAN+rVV10 relaxation, 5 runs (225 atoms): 354 to 1,594 s each on 8 vCPUs (AMD EPYC, Intel Xeon).", "r²SCAN+rVV10 single point, 3 runs (225 atoms): 298 to 910 s each on 16 vCPUs (Intel Xeon).", "rev-vdW-DF2 and RPBE single points, 2 runs (225 atoms): 129 s each on 8 vCPUs (AMD EPYC).", "HSE06 single point, 2 runs (225 atoms): 819 to 859 s each on 16 vCPUs (Intel Xeon).", "ωB97M-V single point (225 atoms): 5,387 s on 16 vCPUs (Intel Xeon).", "run in the DFT code that needed more memory: 1,966 s on 16 vCPUs (Intel Xeon).", "ωB97M-V single point (225 atoms): 3,951 s on 32 vCPUs (Intel Xeon).", "run in the DFT code that needed more memory: 2,641 s on 8 vCPUs (Intel Xeon).", "r²SCAN+rVV10 single point (225 atoms): 259 s on 32 vCPUs (AMD EPYC).", "rev-vdW-DF2 single point (225 atoms): 108 s on 32 vCPUs (AMD EPYC).", "RPBE single point (225 atoms): 168 s on 32 vCPUs (Intel Xeon)."]}